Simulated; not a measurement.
{"property": "binding of a point defect to a dislocation", "host": "Si", "host_structure": "diamond-cubic", "dislocation": "perfect 60° dislocation", "burgers_vector": "1/2⟨110⟩, 3.85 Å long", "line": "⟨110⟩", "glide_plane": "{111}", "form": "glide set, with a 5/7 ring and its core atoms paired along the line (rings as seen along the line)", "defect": "Mg in place of Si", "series": ["Substitutes for Si, and its vacancy, at the perfect 60° dislocation (glide set) in Si, by defect", "Mg in place of Si at the dislocations of Si, by dislocation", "Substitutional Mg at the perfect 60° dislocation (glide set) in diamond-cubic elements, by host"], "definition": "The defect's energy in the perfect crystal less that at its best place found at the core, each over the same cell without it, so that a positive value means attraction. The defect is defined by the atoms added and removed, and may take any shape. The main value has the Fermi level at the middle of each method's own gap, and on each side the charge that HSE06 makes stable there, among those found. The cores' own bands keep their filling.", "cell": "A periodic cell of 576 atoms, 15.4 Å long along the line, has two straight dislocations of opposite sign. Each lies 18 Å from the nearest other, and the cell was strained to cancel its mean stress, except along the line. They were begun undissociated, and the cell is too small for widely split partials. One dislocation takes the defect.", "method": "Plane-wave PAW DFT in our DFT code, at 0 K, with no vibrations or spin–orbit coupling. Every run has a cutoff of 330 eV (the middle of its fade, and below the program's default for many elements) and Gaussian smearing of 0.01 eV. r²SCAN relaxed the structures, at its own lattice. The values in HSE06 and a dielectric-dependent r²SCAN hybrid (8.5% exact exchange, which is 1/ε∞ in r²SCAN) are single points on those. Each supercell's energy follows our DFT code's search for lower electronic states, magnetic ones included. The reference is a perfect supercell of 576 atoms with the same length along the line. Forces are under 0.02 eV/Å, at the k-point (¼, ¼, ¼). Charged cells have Kumagai and Oba's correction, with r²SCAN's static permittivity (a mean of 11.7), and the two cells are aligned by the potential at the atoms farthest from the cores. A charge counts only where our own test finds its carriers bound to the defect, and not spread through the cell or along a core. A carrier that only a hybrid's own relaxation would trap is missed.", "search": "At the core the learned potential PET-MAD made 79 relaxations, from unlike sites and from random leaps. At each charge of the main search another learned potential relaxed 59 starts. DFT relaxed 24 structures: the lowest of those and some sites picked for their strain or bonding, and at other charges its own lowest and some with a bond opened. The perfect crystal was searched likewise, with 7 in DFT.", "known_errors": "This kind of calculation missed its small check against measurements. In Si, r²SCAN binds neutral O 44% and neutral B 90% more strongly than measured, and neutral Au 53% more weakly, though measurements average over sites. A weaker check of sites, mostly against images of nitride alloys, passed with 9 of 10: in eight cases in GaN, AlN and diamond (four from one experiment) r²SCAN puts the solute on the observed side of the core, as its size alone would, and in GaN it picks the dislocation that gathers more Al, but not the one that gathers more Mg. Binding energies in other hosts, and the charge levels, are unchecked. In 15 repeats, a cell with 1.8 times the atoms changed r²SCAN's binding by 0.025 eV (3%) on average, and by up to 0.08 eV (20%) for a charged dopant in GaAs. In 5, a longer line changed it by 0.016 eV (1%) on average. In 29 random cases, two searches from different seeds, one twice as wide and neither with exchanges of atoms, gave main values within 0.05 eV in 25. For a vacancy and an interstitial in SiC they differed by 0.6 and 0.7 eV (19 and 66%). In 6 cases the energy at some charge differed by over 0.1 eV, so the other charges and the levels are less sure. On 67 bindings in 14 semiconductors, r²SCAN in VASP differed by 0.024 eV (2%) on average, and at most by 0.18 eV (43%), for Cu in InP. That leaves out five in which VASP ended in another spin state, and those in which it gave no value. In 58 tests of r²SCAN, PBEsol and RPBE on small cells, these settings gave forces within 0.5% of those at 600 eV with the default cores.", "doubts": ["Some of these results are doubtful; see the notes after them."], "charge": {"at_the_core": 0, "in_the_perfect_crystal": -1}, "binding_energy_eV": {"r²SCAN": 1.74, "HSE06": 1.88, "dielectric-dependent r²SCAN hybrid": 1.74}, "agreement": "All find attraction. They span 0.14 eV, or 8% of their mean size.", "by_charge": {"+2": {"r²SCAN at the core": "12 Si at 2.81–3.50 Å, 0.0 μB", "r²SCAN in the perfect crystal": "leaves holes in a band"}, "+1": {"r²SCAN at the core": "5 Si at 2.54–2.83 Å, 1.0 μB", "r²SCAN in the perfect crystal": "4 Si at 2.59 Å, 3.0 μB", "binding_eV": {"r²SCAN": 1.86, "HSE06": 2.04}}, "0": {"r²SCAN at the core": "7 Si at 2.54–3.03 Å, 0.0 μB", "r²SCAN in the perfect crystal": "4 Si at 2.52–2.60 Å, 2.0 μB", "binding_eV": {"r²SCAN": 1.85, "HSE06": 2.01}}, "−1": {"r²SCAN at the core": "4 Si at 2.62–2.68 Å, 1.0 μB", "r²SCAN in the perfect crystal": "4 Si at 2.51–2.62 Å, 1.0 μB", "binding_eV": {"r²SCAN": 1.62, "HSE06": 1.65}}, "−2": {"r²SCAN at the core": "4 Si at 2.54–2.64 Å, 0.0 μB, but not stable while the clean core is neutral, so the core itself may hold these carriers", "r²SCAN in the perfect crystal": "4 Si at 2.50–2.51 Å, 0.0 μB"}}, "charge_levels": {"about": "Transitions between the charges that count, in eV above the perfect crystal's valence edge, so with no shallow, hydrogen-like ones. HSE06 has only the charges that r²SCAN makes stable, or nearly so, in or near its gap, at the core or in the crystal. The core's are given only within the window in which the clean core stays neutral, as judged by the clean array's bands and by opening a bond to trap two carriers.", "r²SCAN": {"crystal's_gap": 0.77, "in_the_perfect_crystal": {"+1/0": 0.08, "0/−1": 0.28, "−1/−2": 0.6}, "window": [0.21, 0.34], "at_the_core": "none found", "binding_eV_with_the_Fermi_level_at_the_window's_ends": [1.85, 1.79]}, "HSE06": {"crystal's_gap": 1.15, "in_the_perfect_crystal": {"+1/0": 0.24, "0/−1": 0.45, "−1/−2": 0.81}, "window": [0.23, 0.73], "at_the_core": {"+2/0": 0.35}, "binding_eV_with_the_Fermi_level_at_the_window's_ends": [2.24, 1.73]}}, "by_place": {"about": "r²SCAN's binding at each unlike place that it relaxed, with the charge 0 there and in the perfect crystal. It leaves out 4 where the defect didn't hold that charge or the other dislocation changed, which may be lower.", "columns": ["x from the core's middle (Å)", "y", "the clean site's volume (% over the crystal's)", "nearest atoms", "binding (eV)"], "rows": [[-0.9, 1.6, -0.3, "7 Si at 2.54–3.03 Å, with 0 μB, for 2 in the crystal", 1.85], [-0.6, 0.3, 2.6, "4 Si at 2.49–2.71 Å, with 0 μB, for 2 in the crystal", 1.2], [-1.4, 3.4, -9.1, "8 Si at 2.52–3.08 Å, with 0 μB, for 2 in the crystal", 1.06], [-9.8, 8.6, 0.2, "4 Si at 2.51–2.56 Å, with 0 μB, for 2 in the crystal", 0.15, "between the dislocations"]]}, "structures_in_r²SCAN": {"about": "Of the main states. Atoms are given in Å from the guest, with z along the line, and at the core y normal to {111}. The crystal's nearest neighbours are 2.36 Å apart. A Löwdin charge depends on its basis, and suits only a comparison of the two places.", "clean_core": {"period_ang": 7.7, "in_7.70_ang_of_line": {"rings_of_3_4_5_or_7_atoms": {"5": 5, "7": 6}, "atoms_without_their_four_usual_neighbours": {}}, "shortest_and_longest_bonds_ang": {"Si–Si": [2.28, 2.54]}, "least_and_greatest_bond_angle_deg": [91, 138]}, "at_the_core": {"ang_from_the_core's_middle": 1.9, "side": "the extra half-plane's (compressed)", "clean_site's_Voronoi_volume_percent_over_the_crystal's": -0.3, "clean_site's_neighbours": {"Si": 4}, "electron's_potential_energy_at_the_clean_site_over_the_far_atoms'_eV": 0.26, "nearest_atoms": "7 Si at 2.54–3.03 Å", "ang_off_its_site": 0.99, "host_atoms_that_moved_over_0.3_bonds": 1, "Lowdin_charge_e": 1.44, "moment_added_to_the_cell_muB": 0.0, "atoms": ["Mg 0.00 0.00 0.00", "Si -1.16 1.70 1.49", "Si 0.59 -2.26 1.36", "Si 1.72 1.76 -1.18", "Si -1.50 -2.37 0.19", "Si -0.66 1.82 -2.20", "Si 2.57 -1.36 0.65", "Si 2.75 0.96 0.84", "Si -2.57 -1.51 -1.84", "Si -2.84 0.84 -2.01", "Si -0.14 1.04 3.43", "Si 0.33 -1.22 3.47", "Si -3.21 0.75 1.78", "Si -2.78 -1.60 2.02", "Si 1.97 1.80 2.94", "Si 3.28 -2.32 -1.36"]}, "in_the_perfect_crystal": {"nearest_atoms": "4 Si at 2.51–2.62 Å", "ang_off_its_site": 0.02, "host_atoms_that_moved_over_0.3_bonds": 0, "Lowdin_charge_e": 1.37, "moment_added_to_the_cell_muB": 1.0, "guest's_Hirshfeld_moment_muB": 0.1, "charge_correction_eV": 0.06, "atoms": ["Mg 0.00 0.00 0.00", "Si 0.03 2.51 -0.04", "Si -2.35 -0.87 -0.05", "Si 1.23 -0.87 2.02", "Si 1.25 -0.88 -2.13", "Si 0.03 -0.02 3.84", "Si -3.35 -0.03 1.89", "Si -1.09 3.17 1.89", "Si -0.01 0.01 -3.88", "Si 3.38 0.00 -1.93", "Si -1.11 3.19 -1.94", "Si 1.12 -3.20 -1.93", "Si -3.38 -0.02 -1.94", "Si 2.24 3.20 -0.01", "Si -2.27 -3.18 -0.01", "Si 3.38 -0.02 1.96", "Si 1.15 -3.18 1.96"]}}, "notes_on_the_results": {"doubts": ["In r²SCAN the clean cell would itself take up charge at that Fermi level, so the neutral line isn't the true reference there."]}, "run_times": ["r²SCAN relaxation of the host alone in the dipole's cell, with a search for lower electronic states, in our DFT code (576 atoms): 521 s on 32 vCPUs (Intel Xeon).", "a search of a defect's sites and shapes, with the learned potential PET-MAD, 2 runs (576 atoms): 282 to 397 s each on 16 vCPUs (AMD EPYC).", "r²SCAN relaxation of the defect in the dipole's cell, with a search for lower electronic states, in our DFT code, 24 runs (576 atoms): 28 to 171 s each on one H100.", "relaxations with a learned potential, and not DFT, 10 runs (576 atoms): 3 to 9 s each on one shared H100.", "r²SCAN relaxation of the host after the guest has left, in the dipole's cell, with a search for lower electronic states, in our DFT code, 5 runs (576 atoms): 28 to 39 s each on one H100.", "HSE06 single point of the defect in the dipole's cell, with a search for lower electronic states, in our DFT code, 5 runs (576 atoms): 51 to 55 s each on one H100.", "HSE06 single point of the host alone in the dipole's cell, with a search for lower electronic states, in our DFT code (576 atoms): 46 s on one H200.", "r²SCAN relaxation of carriers that the clean core traps, in the dipole's cell, with a search for lower electronic states, in our DFT code, 2 runs (576 atoms): 480 to 506 s each on 32 vCPUs (AMD EPYC).", "dielectric-dependent r²SCAN hybrid single point of the defect in the dipole's cell, with a search for lower electronic states, in our DFT code (576 atoms): 63 s on one H100.", "dielectric-dependent r²SCAN hybrid single point of the host alone in the dipole's cell, with a search for lower electronic states, in our DFT code (576 atoms): 60 s on one H200.", "r²SCAN relaxation of the host alone in the perfect supercell, with a search for lower electronic states, in our DFT code (576 atoms): 321 s on 32 vCPUs (AMD EPYC).", "r²SCAN relaxation of the defect in the perfect supercell, with a search for lower electronic states, in our DFT code, 5 runs (576 atoms): 412 to 10,316 s each on 32 vCPUs (AMD EPYC, Intel Xeon).", "r²SCAN relaxation of the defect in the perfect supercell, with a search for lower electronic states, in our DFT code, 2 runs (576 atoms): 183 to 462 s each on one H100.", "HSE06 single point of the defect in the perfect supercell, with a search for lower electronic states, in our DFT code, 4 runs (576 atoms): 52 to 184 s each on one H100.", "HSE06 single point of the host alone in the perfect supercell, with a search for lower electronic states, in our DFT code (576 atoms): 47 s on one H100.", "dielectric-dependent r²SCAN hybrid single point of the defect in the perfect supercell, with a search for lower electronic states, in our DFT code (576 atoms): 73 s on one H100.", "dielectric-dependent r²SCAN hybrid single point of the host alone in the perfect supercell, with a search for lower electronic states, in our DFT code (576 atoms): 56 s on one H200."]}